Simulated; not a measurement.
{"formula": "SrFe2OS2", "space_group": "Pmmn", "property": "magnetocrystalline anisotropy and orbital moments", "method": {"name": "r²SCAN with spin–orbit coupling, by second variation with a local stand-in for r²SCAN's exchange–correlation kernel in the spins' response", "program": "dft", "known_error": "On insulators with first-row d³ or high-spin d⁵ ions in our tests, it missed the measured anisotropy by up to 0.35 meV per magnetic atom."}, "notes": ["In the calculated order, spins are opposed in half of the Fe–Fe pairs at 2.74 Å and in all at 3.31 Å. The real crystal's pattern can be another.", "Orbital moments are means over a site's atoms, within atomic spheres, in second variation, and positive where parallel to the atom's spin.", "The finest k-mesh has 360 points, with 241 empty bands and a smearing of 0.05 eV.", "The anisotropy is for 0 K, and includes the dipolar energy. We haven't tested the orbital moments against measurements.", "The remaining notes are on the crystal's structure and ground state.", "r²SCAN can choose the wrong magnetic order, or give one to a crystal that really has none."], "caution": "The crystal's structure or ground state is in some doubt; see the notes after the results.", "values": {"anisotropy_constant_MJ_per_m3": 0.54, "anisotropy_energy_meV_per_magnetic_atom": 0.19, "easy_axis": "b", "hard_axis": "[1 0 0.34]", "direction_is_clear_of_the_known_error": false, "orbital_moments_μB": {"spins along b": {"Fe": 0.051}, "spins along [−0.92 0 1]": {"Fe": 0.04}}}, "structure": {"origin_choice": 2, "cell": {"a": 3.857, "b": 9.212, "c": 6.323}, "sites": [["Sr", "2a", 0.25, 0.25, 0.0017], ["Fe", "4e", 0.25, 0.5704, 0.3847], ["O", "2b", 0.25, 0.75, 0.2462], ["S", "4e", 0.25, 0.5481, 0.7469]], "relaxed_in": "r²SCAN", "starting_structure": "a calculated one from the Materials Project"}, "ground_state": {"method": "r²SCAN", "program": "dft", "energy_above_hull_meV_per_atom": 0, "magnetic_order": "antiferromagnetic"}, "notes_on_the_results": {"notes": ["Spin–orbit coupling is added to the collinear state by second variation. In r²SCAN the spin moments within atomic spheres are Fe ±2.92, S ±0.05 μB. Without spin–orbit coupling, and on a rough k-mesh, the gap is about 0.5 eV.", "The easiest direction comes out as b. Spins along [−0.92 0 1] cost 0.189 meV per magnetic atom more, and along [1 0 0.34], the hardest, 0.235. The barrier between the first two is K = 0.54 MJ/m³. In our tests on insulators semilocal functionals have missed by as much as this K, so which direction is easiest is in some doubt. The order has less symmetry than the crystal, and these directions are for one of its domains.", "In meV per magnetic atom, the energy along [−0.92 0 1] less that along b is made of +0.185 from spin–orbit coupling in second variation and +0.004 from the dipolar fields of every atom's moment, an anion's too (without a sample's shape). Half the change in each element's spin–orbit energy is Sr +0.001, Fe +0.168, O −0.017, S +0.032. That splits what two elements cause together equally between them, and would add up to the first part if second order were exact.", "The remaining notes are on the crystal's structure and ground state.", "In its magnetic order, a distortion strains the crystal by up to 1.0% and shifts atoms by up to 0.05 Å, which is averaged out in the structure that is given.", "Without a U, the gap in r²SCAN of a compound with moments on an open d shell can be several times too narrow."]}, "run_times": {"this_property": ["r²SCAN single point with force-theorem magnetic anisotropy, 2 runs (24 atoms, 45 k-points, spin-polarised): 56 s and 5.3 min (360-point k-mesh for the non-self-consistent bands) on 16 vCPUs (AMD EPYC).", "pymatgen, Ewald sums of magnetic dipoles: 1 s on 4 vCPUs (AMD EPYC).", "Together these used 1.7 vCPU-hours."]}}